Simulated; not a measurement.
{"what": "Modifying a surface, as before an etch: O replaced by S, on bare bixbyite Y₂O₃(111)", "coverage": "12 exchanges in the cell, which is 6.2 per nm², or 12 for each (1×1) cell of the unreconstructed face", "series": "The coverage changes, through 1, 3, 6, 9, 12 and 18 in the cell.", "method": "Plane-wave PAW DFT in our DFT code, with a smooth cutoff centred on 570 eV, a Γ-centred 2×2 mesh, a dipole correction, and Gaussian smearing of 0.02 eV, extrapolated to zero. Slabs and gases were relaxed in r²SCAN+rVV10. RPBE, rev-vdW-DF2 and HSE06 are single points on the r²SCAN+rVV10 structures and lattice, and of those only rev-vdW-DF2 has dispersion. The cell keeps the untreated lattice, so a modified layer can be strained. Energies have no zero-point, thermal or spin–orbit terms, and none is a barrier. Each slab's energy had a search for lower electronic states, spin-polarised ones included (a lighter one in HSE06). Each gas is the lowest of a few shapes, in each functional's own lowest spin, which needn't be the measured ground state.", "starting_surface": "Y₄₈O₇₂, over 194.0 Å². The slab was cut from the bulk crystal, with 3 trilayers, of which the lowest is held. Its back is bare and relaxed.", "search": "Basin hopping with short anneals, on the learned potentials PET-MAD-XS and PET-MAD-S (1.6), which have no spin, tried 16,569 structures, with the added atoms on the surface, in its bonds and beneath it. From the lowest, 400 more were tried on another learned potential. The surface's own atoms could move, but none was added or lost beyond the exchange, which fixes only the net composition. A structure didn't count if a molecule had come off, if two like added atoms had bonded, if one lay among the held atoms, or if it stood over 6 Å above the starting top. DFT calculated 20 of them and relaxed 16, with PET-MAD-S choosing the optimiser's steps. The lowest in this cell needn't be the real surface's form, nor one that it can reach.", "known_errors": "This surface's values haven't been checked against measurements. On elemental metals, r²SCAN+rVV10 overbound 14 measured adatoms by a mean 12% of their bonds (0.41 eV), and RPBE erred by 5%. Against nine measured enthalpies of reactions among main-group gases, the bare electronic energies were off by a mean 2% (0.16 eV) in r²SCAN+rVV10, 8% in RPBE, 5% in rev-vdW-DF2 and 2% in HSE06. Against four of tungsten's fluorides, which also lack spin–orbit coupling, r²SCAN+rVV10 overbound by a mean 7% (0.9 eV). Removal energies haven't been checked against measurements, and aren't etch rates. They can jump by several eV between coverages, with how well the hole heals. Of about 1,600 whose remaining atoms another calculation also reached, a fifth were over 10% lower with the rest in its lowest known form. RPBE's removal energies can be far below the others'. In one test each on Si, TiN and HfO₂, relaxing the slabs in RPBE at its own volume raised them by 1, 5 and 19% (up to 0.65 eV), which closed under a fifth of that difference. A second search, twice as hard and from another seed, ended over 0.05 eV a cell above or below the first in 3 of 78 plain overlayers, and in 33 of 76 rebuilt layers. Those 33 differed by a median 3% of the mean reaction energy (0.04 eV), and four by over 10%. On the same structures and one k-point, VASP differed from our DFT code by a mean 0.7% in both 173 reaction energies (0.01 eV) and 100 removal energies (0.03 eV). Lower structures can still have been missed. A rebuilt layer's shift of levels depends on the structure that its search ended in, which all the methods share. In 76 such layers a second search moved it by a mean 22% (0.24 eV) in r²SCAN+rVV10, and by up to 2 eV, with a change of sign. It moved 78 plain overlayers' shifts by a mean 4%, and seven of those by 0.05 to 0.5 eV.", "lowest_structure_in_r²SCAN+rVV10": "Back bonds broken in the cell, besides those of the atoms that were exchanged: 1. Added atoms that lie beneath a neighbour: 3. Atoms other than H, N, O, S and halogens that lie over 1.2 Å from the starting places that they best match: 3 Y (up to 1.5 Å).", "reaction_energies_eV (negative is downhill)": [{"reaction": "O(surface) + H₂S(g) → S(surface) + H₂O(g)", "mean_from_the_starting_surface": {"r²SCAN+rVV10": 0.08, "RPBE": 0.16, "rev-vdW-DF2": 0.17, "HSE06": 0.02}, "methods_on_its_sign": "too near zero to tell", "mean_from_9_to_12_in_the_cell": {"r²SCAN+rVV10": 0.23, "RPBE": 0.28, "rev-vdW-DF2": 0.28, "HSE06": 0.18}}, {"reaction": "O(surface) + 1/2 S₂(g) → S(surface) + 1/2 O₂(g)", "mean_from_the_starting_surface": {"r²SCAN+rVV10": 1.75, "RPBE": 1.75, "rev-vdW-DF2": 1.82, "HSE06": 1.69}, "methods_on_its_sign": "they agree"}], "the_modified_layer": {"about": "All in r²SCAN+rVV10, as means over each group. For the surface's own atoms, two numbers are the values before and after the modification. Bonds are judged by distance. A back bond joins two of the starting surface's atoms, other than H and terminal groups, and counts as broken once it's 25% longer or another atom has gone into it. ICOHP (more negative for a stronger covalent bond, and not a bond energy) and the bond order ICOBI come from our DFT code's own, still provisional projection, and compare only between bonds of the same elements. Bader's charges are left out where their basins are in doubt. Löwdin's depend on the projection, and show only trends.", "added_atoms": [{"atoms": "8 S, bonded to 3 Y", "height_over_those_Å": 1.41, "Bader_charge_e": -1.34, "Löwdin_charge_e": -0.54, "S–Y": {"length_Å": 2.672, "range_Å": [2.5, 3.06], "ICOHP_eV": -3.62, "ICOBI": 0.66}}, {"atoms": "2 S, bonded to 4 Y, with at least one of those over 0.6 Å above it", "height_over_those_Å": -0.03, "Bader_charge_e": -1.42, "Löwdin_charge_e": -0.58, "S–Y": {"length_Å": 2.78, "range_Å": [2.67, 2.98], "ICOHP_eV": -2.82, "ICOBI": 0.47}}, {"atoms": "1 S, bonded to 5 Y, with at least one of those over 0.6 Å above it", "height_over_those_Å": 0.13, "Bader_charge_e": -1.43, "Löwdin_charge_e": -0.56, "S–Y": {"length_Å": 2.864, "range_Å": [2.65, 3.06], "ICOHP_eV": -2.43, "ICOBI": 0.4}}, {"atoms": "1 S, bonded to 4 Y", "height_over_those_Å": 0.58, "Bader_charge_e": -1.45, "Löwdin_charge_e": -0.66, "S–Y": {"length_Å": 2.883, "range_Å": [2.68, 3.05], "ICOHP_eV": -2.65, "ICOBI": 0.47}}], "lowest_and_highest_added_atom_over_the_starting_top_Å": [-2.43, 1.33], "mean_distance_to_the_nearest_like_added_atom_Å": {"S": 3.69}, "the_surface's_atoms": [{"atoms": "9 Y, bonded to 1 S of the added atoms", "rise_Å": 0.03, "Bader_charge_e": [2.19, 2.15], "change_of_Löwdin_charge_e": -0.08, "back_bonds_an_atom": {"before": 5.4, "kept": 4.4, "lost_in_the_exchange": 1.0}, "kept_back_bonds": {"to": "O", "length_Å": [2.266, 2.244], "ICOHP_eV": [-3.73, -3.84], "ICOBI": [0.501, 0.51]}}, {"atoms": "7 Y, bonded to 2 S of the added atoms", "rise_Å": 0.07, "Bader_charge_e": [2.19, 2.12], "change_of_Löwdin_charge_e": -0.14, "back_bonds_an_atom": {"before": 5.4, "kept": 3.4, "lost_in_the_exchange": 2.0}, "kept_back_bonds": {"to": "O", "length_Å": [2.274, 2.244], "ICOHP_eV": [-3.65, -3.82], "ICOBI": [0.497, 0.519]}}, {"atoms": "2 Y, bonded to 3 S of the added atoms", "rise_Å": 0.71, "Bader_charge_e": [2.21, 2.08], "change_of_Löwdin_charge_e": -0.2, "back_bonds_an_atom": {"before": 6.0, "kept": 2.0, "broken": 0.5, "lost_in_the_exchange": 3.5}, "kept_back_bonds": {"to": "O", "length_Å": [2.302, 2.219], "ICOHP_eV": [-3.49, -4.14], "ICOBI": [0.465, 0.578]}}, {"atoms": "3 Y, bonded to 4 S of the added atoms", "rise_Å": 0.88, "Bader_charge_e": [2.19, 2.03], "change_of_Löwdin_charge_e": -0.31, "back_bonds_an_atom": {"before": 5.0, "kept": 1.3, "lost_in_the_exchange": 3.7}, "kept_back_bonds": {"to": "O", "length_Å": [2.262, 2.222], "ICOHP_eV": [-3.83, -3.95], "ICOBI": [0.505, 0.549]}}], "broken_back_bonds_in_the_cell": 1}, "levels_eV": {"about": "The edges are the highest filled and lowest empty levels on the mesh, from the vacuum over the top face. The whole slab's are often states of its untreated back, so the upper half's take only levels with a third or more of their weight above about the starting slab's middle, and can jump by 1 eV or more as a level crosses that share. They are a thin slab's, which may be surface states, and aren't the bulk's ionisation energy or electron affinity.", "edges": {"r²SCAN+rVV10": {"before": {"whole_slab": [-5.7, -2.19], "upper_half": [-5.7, -2.19]}, "after": {"whole_slab": [-6.62, -4.23], "upper_half": [-6.62, -3.78]}}, "HSE06": {"before": {"whole_slab": [-6.37, -1.99], "upper_half": [-6.37, -1.99]}, "after": {"whole_slab": [-7.04, -4.08], "upper_half": [-7.04, -3.53]}}}, "rise_of_the_vacuum_level_over_the_held_atoms'_potential": {"r²SCAN+rVV10": 2.08, "RPBE": 2.01, "rev-vdW-DF2": 1.91, "HSE06": 2.13}}, "other_structures": {"others_that_r²SCAN+rVV10_relaxed_to_within_0.01_to_0.2_eV_a_cell": 3, "some_with_other_sites_or_bonds (which needn't be the next lowest)": [{"r²SCAN+rVV10_energy_above_this_one_eV_a_cell": 2.77, "added_atoms": "12 S bonded to 3 Y. Broken bonds of the surface's own: 0."}]}, "structure": {"about": "Relaxed in r²SCAN+rVV10, in Cartesian Å, and without its 40 deepest atoms.", "cell": [[14.966, 0.0, 0.0], [-7.483, 12.961, 0.0], [0.0, 0.0, 28.0]], "added": ["S 3.98 4.01 11.36", "S 0.05 2.65 11.25", "S 5.58 11.37 11.11", "S 1.79 11.65 10.95", "S -3.70 8.81 10.88", "S 11.48 2.27 10.67", "S 6.53 8.11 10.55", "S -2.20 12.84 10.19", "S 1.80 7.10 10.14", "S 13.77 0.52 8.23", "S 2.81 2.49 8.16", "S 4.00 6.74 7.61"], "others": ["Y 14.89 0.10 10.62", "Y 4.61 6.28 10.24", "Y 1.74 4.05 10.01", "O -5.87 12.03 10.01", "Y 3.76 12.80 9.66", "O 7.51 2.16 9.58", "O -2.12 5.29 9.51", "O 9.54 5.17 9.50", "Y 9.23 9.81 9.44", "O 6.11 5.05 9.40", "Y 5.58 2.96 9.36", "Y -3.79 6.66 9.22", "Y 9.43 3.01 9.22", "Y 0.24 12.93 9.17", "Y 1.92 9.77 9.10", "Y -1.60 3.27 9.09", "Y 7.84 6.33 9.07", "Y -2.11 10.03 8.99", "Y -0.48 6.45 8.89", "Y -4.29 12.81 8.81", "Y 5.70 9.95 8.80", "O 0.04 10.66 8.58", "O -1.96 7.93 8.45", "O 0.29 4.41 8.40", "O 3.70 10.87 8.37", "O 9.39 7.83 8.35", "O 9.69 0.77 8.32", "O -4.11 10.69 8.23", "O 7.62 10.31 7.99", "O 5.77 3.16 7.08", "O 9.29 3.36 7.02", "O 7.45 6.30 6.94", "O 7.21 0.06 6.89", "O 11.32 6.22 6.82", "O 1.85 9.44 6.77", "O -1.98 3.45 6.76", "O -0.22 6.57 6.65", "O -3.56 12.95 6.62", "O -1.84 10.00 6.60", "O 5.40 9.46 6.55", "Y 0.18 10.91 6.26", "Y 3.98 4.33 6.24", "Y 9.14 1.15 6.22", "Y 9.40 7.29 6.20", "Y -2.16 7.79 6.20", "Y 1.76 7.30 6.16", "Y 0.05 4.32 6.12", "Y 3.66 10.77 6.05", "Y 7.49 4.26 6.00", "Y -3.80 10.78 6.00", "Y 7.19 10.67 5.88", "Y 5.63 1.26 5.85", "Y 11.03 4.21 5.85", "Y 5.94 7.45 5.78", "Y 13.13 1.40 5.78", "Y 2.15 0.96 5.71", "O -5.86 11.74 5.44", "O 0.30 2.13 5.44", "O 5.45 12.16 5.44", "O 2.05 5.15 5.42", "O 2.01 12.09 5.37", "O -4.08 8.67 5.32", "O 11.03 1.91 5.21", "O 7.82 8.58 5.19", "O 3.68 2.48 5.14", "O 5.59 5.26 5.00", "O 7.55 2.24 4.97", "O 9.21 5.37 4.96"]}, "beyond_DFT": {"method": "The RPA is exact exchange and the random-phase approximation's correlation on PBEsol's orbitals, in our DFT code, as single points without spin on the r²SCAN+rVV10 structures, and rSE adds renormalised single excitations. The slabs have one shifted k-point, or 2×2 where that needed a large correction, and 10 Å or more of vacuum, and the response a cutoff of 200 eV, with our DFT code's own corrections for the mesh and that cutoff. A 2×2 mesh moved three such energies by at most 2%, and six with large corrections by 1 to 22% (about 0.02 eV at most). 400 eV moved three on Si(100) by about 1%. These values haven't been checked against measurements.", "k_mesh": "1×1", "reaction": "O(surface) + H₂S(g) → S(surface) + H₂O(g)", "mean_from_the_starting_surface_eV": {"RPA": 0.14, "RPA+rSE": 0.3}, "doubts": ["rSE may overbind on a metal with an empty d shell: against 13 measured adsorptions on TiO₂ it did so by a mean 29% (0.23 eV), where the plain RPA erred by 8%."]}, "run_times": ["r²SCAN+rVV10 relaxation of the starting surface in our DFT code, with other functionals' single points (120 atoms): 1,367 s on 16 vCPUs (Intel Xeon).", "r²SCAN+rVV10 relaxations of a gas in our DFT code, with other functionals' single points, 4 runs (2 to 3 atoms): 143 to 800 s each on 8 vCPUs (AMD EPYC).", "relaxations with the treatment undone, on the learned potential PET-MAD-S (1.6): 158 s on 16 vCPUs (Intel Xeon 6975P-C).", "HSE06 single points in our DFT code, from r²SCAN+rVV10's states (120 atoms): 60 s on one H200.", "basin hopping on the learned potentials PET-MAD-XS and PET-MAD-S (1.6), 2 runs (120 atoms): 3,184 to 3,270 s each on 16 vCPUs (AMD EPYC).", "random changes to structures, with no calculation, 2 runs: 6 to 7 s each on 4 vCPUs (AMD EPYC).", "relaxations with a learned potential, and not DFT, 2 runs (120 atoms): 10 to 11 s each on one shared H100.", "r²SCAN+rVV10 relaxations of a coverage's candidates in our DFT code, with other functionals' single points (120 atoms): 3,438 s on 16 vCPUs (AMD EPYC).", "HSE06 single points in our DFT code, from r²SCAN+rVV10's states (120 atoms): 69 s on one H100.", "the RPA on PBEsol's orbitals, in our DFT code, 4 runs (3 to 120 atoms): 13 to 110 s each on one H100."]}